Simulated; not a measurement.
{"formula": "AuInGa2", "space_group": "P2_1/m", "property": "optical response and colour of a metal", "method": {"name": "r²SCAN", "program": "dft", "known_error": "In our tests on 21 metals, its reflectance near 633 nm missed the measured one by 4 percentage points in the median, but by 19 to 28 in copper, TiN and AuAl₂, and in an earlier test by 38 in VN."}, "notes": ["The spectrum is that of independent particles, without local fields or spin–orbit coupling. The free electrons' damping isn't calculated, but taken as 0.1 eV. The transitions between bands are smeared by 0.1 eV, and their lifetimes, which would smooth peaks and dips, are left out.", "A reflectance is a flat surface's at normal incidence, and the colour is that of its mirror reflection in daylight. They and ε are means over polarisations. The film is free-standing and has that mean ε, and the sunlight is AM1.5G. The sphere is far smaller than the wavelength, and a value for a range is a mean over photon energy.", "r²SCAN puts the filled d bands of Au too high, so any transitions from them begin too low, in a true metal by some tenths of an eV.", "The lowest plasmon is taken as the first energy at which ε₁ rises through zero with an ε₂ under 2, or under 5 if that zero is sharp. The strongest peak of energy loss can lie far higher. Over 8 eV ε₁ often grazes zero, so the plasmon can be many eV wide, and another zero could have counted. Its energy hasn't been tested against measurement."], "structure": {"cell": {"a": 4.099, "b": 8.191, "c": 4.859, "beta": 102.7}, "sites": [["Au", "2e", 0.2757, 0.25, 0.4746], ["In", "2e", 0.9153, 0.25, 0.9024], ["Ga", "4f", 0.3494, 0.5371, 0.731]], "relaxed_in": "r²SCAN", "starting_structure": "a calculated one from the Alexandria database"}, "values": {"unscreened_plasma_energy_of_free_electrons_eV": 7.03, "least_unscreened_plasma_energy_over_polarisations_eV": 5.87, "polarisation_of_plasmon_and_onset": "in the direction in which the crystal conducts best", "lowest_plasmon_eV": 12.56, "interband_onset_eV": null, "reflectance_percent": {"450 nm": 79, "550 nm": 78, "633 nm": 76, "650 nm": 76}, "permittivity_at_633_nm": {"ε1": -26, "ε2": 34}, "interband_ε2": {"0.5 eV": 58, "0.75 eV": 68, "1 eV": 72, "1.25 eV": 60, "1.5 eV": 47, "2 eV": 32, "3 eV": 10, "5 eV": 3.0}, "plasmonic_quality_−ε1/ε2_at_633_nm": 0.76, "colour_CIELAB": {"L*": 91, "a*": 0, "b*": -1, "C*": 1}, "sunlight_absorbed_by_an_opaque_piece_percent": 22, "daylight_through_a_10_nm_film_percent": 11, "width_of_hyperbolic_range_eV": 0.0, "absorption_of_a_small_sphere_in_water_um2_per_um3": {"400 to 700 nm": 7.3, "700 to 1350 nm": 2.2}, "mean_interband_ε2_from_800_to_2500_nm": 63}, "ground_state": {"method": "r²SCAN", "program": "dft", "energy_above_hull_meV_per_atom": 109, "magnetic_order": "none"}, "notes_on_the_results": {"notes": ["The free electrons' plasma energy is 7.03 eV (7.9 at 36° from a, 7.2 along b and 5.9 at 24° from c). The plasmon is given for light polarised in the direction in which the crystal conducts best. With the transitions between bands, the lowest plasmon lies at 12.56 eV, where that polarisation's ε₁ rises through zero and ε₂, with the free electrons' part, is 0.74.", "Up to 8 eV, the mean ε₂ of the transitions between bands has a local peak of 75 at 0.9 eV. For light polarised in the direction in which the crystal conducts best, the ε₂ of the transitions between bands is already over 1 at 0.3 eV, the lowest energy that is looked at, so no onset is given. A clear window, in which it stays under 1 just above the plasmon, is looked for only where the plasmon lies under 5 eV.", "At 633 nm, depending on the polarisation, the reflectance runs from 75 to 78%, a contrast of 3 points.", "The absorption of a small sphere of it in water has no strong, clear peak between 0.5 and 5 eV, but rises to 134 μm² per μm³ by 5 eV. The sphere's plasmon needs ε₁ near −3.5 and a small ε₂."]}, "run_times": {"this_property": ["r²SCAN single point with independent-particle optics (8 atoms, 384 k-points, 107 bands, k·p interpolation between the k-points): 2.2 min on 4 vCPUs (AMD EPYC)."]}}